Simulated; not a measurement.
{"formula": "CrVO3", "space_group": "P-1", "property": "relaxed structure and formation energy", "method": {"name": "r²SCAN+U (U = 1 eV on Cr and 1 eV on V)", "program": "dft", "known_error": "On oxides and halides with a U in our tests, it missed measured formation enthalpies by 0.03 eV per atom and volumes by 1% on average. Its competing phases and elements may have used any of our builds. Put on one zero, their energies agreed within 0.13 meV per atom in nine of ten, but about one magnetic run in fifty ended in another state."}, "notes": ["A learned potential took the relaxation's first steps, and DFT finished it. No distortion of lower symmetry was looked for, except any that an order of spins or orbitals brings, so the crystal may be unstable against one.", "The hull is built from a list of measured and predicted phases of these elements, in the same method. Most of those were relaxed by a learned potential and then loosely by DFT, which in a few left the potential's cell as it was.", "The energies of the metals with a U, and of O₂, F₂ and Cl₂, each have a shift that is fitted to measured formation enthalpies.", "A label such as Cr1 counts that element's sites, in the structure's order.", "The formation energy is relative to Cr's fitted energy, V's fitted energy and O₂'s fitted energy.", "The relaxed crystal is itself among the listed phases, one from the Materials Project.", "Its gap is called direct or indirect in the zone of the magnetic cell, which is twice as large as the crystal's primitive cell and folds its bands.", "In our tests on oxides, the gap in r²SCAN with a U missed measured ones by 0.5 eV on average, and was about as often too wide as too narrow.", "r²SCAN+U can choose the wrong magnetic order, or give one to a crystal that really has none."], "caution": "Some of these results are doubtful; see the notes after them.", "structure": {"cell": {"a": 4.99, "b": 5.409, "c": 8.652, "alpha": 74.49, "beta": 89.97, "gamma": 63.03}, "sites": [["Cr", "2i", 0.022, 0.458, 0.1757], ["Cr", "2i", 0.2287, 0.0402, 0.5765], ["V", "2i", 0.2742, 0.949, 0.9229], ["V", "2i", 0.476, 0.5522, 0.3256], ["O", "2i", 0.0251, 0.75, 0.2796], ["O", "2i", 0.0295, 0.7466, 0.9715], ["O", "2i", 0.0653, 0.7533, 0.6239], ["O", "2i", 0.4275, 0.2534, 0.8751], ["O", "2i", 0.4694, 0.2509, 0.2231], ["O", "2i", 0.4717, 0.2475, 0.5273]], "relaxed_in": "r²SCAN+U (U = 1 eV on Cr and 1 eV on V)", "before_relaxation": {"source": "a calculated one from the Materials Project", "space_group": "P-1", "cell": {"a": 5.016, "b": 5.402, "c": 8.689, "alpha": 74.37, "beta": 89.92, "gamma": 62.49}, "sites": [["Cr", "2i", 0.0247, 0.4538, 0.1765], ["Cr", "2i", 0.2262, 0.0448, 0.577], ["V", "2i", 0.2754, 0.9463, 0.9273], ["V", "2i", 0.4767, 0.5512, 0.3293], ["O", "2i", 0.0261, 0.7514, 0.2775], ["O", "2i", 0.0295, 0.7452, 0.9718], ["O", "2i", 0.068, 0.7516, 0.6234], ["O", "2i", 0.4266, 0.2537, 0.8728], ["O", "2i", 0.4722, 0.2511, 0.2228], ["O", "2i", 0.4732, 0.244, 0.5285]]}}, "values": {"formation_energy_eV_per_atom": -2.439, "energy_above_hull_meV_per_atom": 7, "band_gap_eV": 1.09, "gap_is_direct": false, "least_direct_gap_eV": 1.11, "density_g_per_cm3": 5.05, "volume_Å3_per_atom": 9.93, "magnetic_order": "antiferromagnetic", "kind_of_order_is_decided_in_this_method": true, "net_moment_μB_per_formula_unit": 0.0, "dimensions_of_bonding": 3, "is_polar": false, "nearest_neighbours_Å": {"V–O": 1.96, "Cr–O": 1.97}, "neighbours": {"Cr1 and Cr2": "6 O at 1.97 to 2.04 Å [CrO₆ octahedron, angles 81 to 99°]", "V1 and V2": "6 O at 1.96 to 2.09 Å [VO₆ octahedron, angles 79 to 101°]", "O1 and O5": "2 Cr at 1.97 to 2.04 Å and 2 V at 1.97 to 2.06 Å", "O2 and O6": "2 V at 1.96 to 2.09 Å and 2 Cr at 1.97 to 2.03 Å", "O3": "3 Cr (2 at 1.97 and 1 at 2.01 Å) and 1 V at 2.08 Å", "O4": "3 V (1 at 1.96, 1 at 1.99 and 1 at 2.06 Å) and 1 Cr at 2.03 Å"}, "shortest_distances_of_other_pairs_Å": {"Cr–V": 2.72, "Cr–Cr": 2.89, "V–V": 2.91}, "lowest_mixture_of_other_formulas": [{"formula": "Cr2O3", "space_group": "R-3c", "share_of_atoms": 0.5, "formation_energy_eV_per_atom": -2.375, "structure_is_from": "the Materials Project"}, {"formula": "V2O3", "space_group": "C2/c", "share_of_atoms": 0.5, "formation_energy_eV_per_atom": -2.517, "structure_is_from": "the Materials Project"}], "energy_above_that_mixture_meV_per_atom": 7}, "notes_on_the_results": {"notes": ["Through its 6 O, Cr1 shares a face with 1 V, edges with 1 Cr and 2 V, and corners with 4 Cr (Cr–O–Cr 122 to 134°) and 5 V. Through its 6 O, Cr2 shares a face with 1 V, edges with 2 Cr and 1 V, and corners with 4 Cr (Cr–O–Cr 122 to 134°) and 5 V. Through its 6 O, V1 shares a face with 1 Cr, edges with 1 Cr and 2 V, and corners with 5 Cr and 4 V (V–O–V 121 to 132°). Through its 6 O, V2 shares a face with 1 Cr, edges with 2 Cr and 1 V, and corners with 5 Cr and 4 V (V–O–V 121 to 132°).", "Another structure of this formula, one from the Materials Project in space group C2, is level with the crystal, and has nearly the same volume.", "Occupations of the d shells' natural orbitals, out of 1 for each spin, with U = 1 eV on Cr and 1 eV on V: Cr1, majority 0.98 × 2, 0.97, 0.32, 0.31 and minority 0.24, 0.23, 0.11, 0.09, 0.08; Cr2, majority 0.98 × 2, 0.97, 0.31, 0.30 and minority 0.25, 0.24, 0.10, 0.09 × 2; V1, majority 0.97, 0.96, 0.26, 0.25, 0.18 and minority 0.22, 0.21, 0.10, 0.08, 0.07; V2, majority 0.97, 0.96, 0.26, 0.24, 0.15 and minority 0.22, 0.21, 0.11, 0.08, 0.07.", "The electrons with a U may settle in several states, and this is the lowest that a search found in this cell."]}, "run_times": {"relaxation_and_ground_state": ["The learned potential PET-OMat, first guess at the structure, which DFT may not use (20 atoms): 8 s on 4 vCPUs (AMD EPYC).", "r²SCAN+U single point, 72 runs: from 4 s (20 atoms, 108 k-points, light settings) to 2.8 min (40 atoms, 128 k-points, spin-polarised) on 16 vCPUs, summing to 40 min.", "r²SCAN+U search for the lowest filling of the orbitals (20 atoms, 18 k-points, spin-polarised, light settings): 5.3 min on 4 vCPUs (Intel Xeon).", "r²SCAN+U search for the lowest filling of the orbitals (40 atoms, 12 k-points, spin-polarised, light settings): 12 s on 16 vCPUs (AMD EPYC).", "r²SCAN+U relaxation, 9 runs (spin-polarised): from 18 s (40 atoms, 30 k-points, 6 steps) to 71 s (20 atoms, 60 k-points, 6 steps) on 16 vCPUs, summing to 6.1 min.", "r²SCAN+U single point with band energies, 2 runs (40 atoms, 128 k-points, spin-polarised): 35 s (bands at 14 k-points) and 63 s (bands at 130 k-points) on 16 vCPUs (AMD EPYC).", "Together these used 13 vCPU-hours."]}}